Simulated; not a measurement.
{"formula": "Ag3Au3Zn10", "space_group": "P-62m", "property": "optical response and colour of a metal", "method": {"name": "r²SCAN", "program": "dft", "known_error": "In our tests on 21 metals, its reflectance near 633 nm missed the measured one by 4 percentage points in the median, but by 19 to 28 in copper, TiN and AuAl₂, and in an earlier test by 38 in VN."}, "notes": ["The spectrum is that of independent particles, without local fields or spin–orbit coupling. The free electrons' damping isn't calculated, but taken as 0.1 eV. The transitions between bands are smeared by 0.1 eV, and their lifetimes, which would smooth peaks and dips, are left out.", "A reflectance is a flat surface's at normal incidence, and the colour is that of its mirror reflection in daylight. They and ε are means over polarisations. The film is free-standing and has that mean ε, and the sunlight is AM1.5G. The sphere is far smaller than the wavelength, and a value for a range is a mean over photon energy.", "The lowest plasmon is taken as the first energy at which ε₁ rises through zero with an ε₂ under 2, or under 5 if that zero is sharp. The strongest peak of energy loss can lie far higher. Over 8 eV ε₁ often grazes zero, so the plasmon can be many eV wide, and another zero could have counted. Its energy hasn't been tested against measurement."], "structure": {"cell": {"a": 7.632, "c": 5.079}, "sites": [["Ag", "3f", 0.4003, 0, 0], ["Au", "3g", 0.617, 0, 0.5], ["Zn", "3f", 0.7935, 0, 0], ["Zn", "3g", 0.2461, 0, 0.5], ["Zn", "4h", "1/3", "2/3", 0.2512]], "relaxed_in": "r²SCAN", "starting_structure": "a calculated one from the Alexandria database"}, "values": {"unscreened_plasma_energy_of_free_electrons_eV": 5.43, "least_unscreened_plasma_energy_over_polarisations_eV": 5.04, "polarisation_of_plasmon_and_onset": "along c", "lowest_plasmon_eV": 10.66, "interband_onset_eV": null, "reflectance_percent": {"450 nm": 77, "550 nm": 79, "633 nm": 81, "650 nm": 81}, "permittivity_at_633_nm": {"ε1": -30, "ε2": 24}, "interband_ε2": {"0.5 eV": 116, "0.75 eV": 100, "1 eV": 70, "1.25 eV": 59, "1.5 eV": 50, "2 eV": 22, "3 eV": 8.5, "5 eV": 3.0}, "plasmonic_quality_−ε1/ε2_at_633_nm": 1.2, "colour_CIELAB": {"L*": 91, "a*": 1, "b*": 2, "C*": 2}, "sunlight_absorbed_by_an_opaque_piece_percent": 21, "daylight_through_a_10_nm_film_percent": 16, "width_of_hyperbolic_range_eV": 0.0, "absorption_of_a_small_sphere_in_water_um2_per_um3": {"400 to 700 nm": 9.0, "700 to 1350 nm": 2.0}, "mean_interband_ε2_from_800_to_2500_nm": 76}, "ground_state": {"method": "r²SCAN", "program": "dft", "energy_above_hull_meV_per_atom": 82, "magnetic_order": "none"}, "notes_on_the_results": {"notes": ["The free electrons' plasma energy is 5.43 eV (5.0 across c and 6.1 along c). The plasmon is given for light polarised along c, where the crystal conducts best. With the transitions between bands, the lowest plasmon lies at 10.66 eV, where that polarisation's ε₁ rises through zero and ε₂, with the free electrons' part, is 1.7.", "For light polarised along c, the ε₂ of the transitions between bands is already over 1 at 0.3 eV, the lowest energy that is looked at, so no onset is given. A clear window, in which it stays under 1 just above the plasmon, is looked for only where the plasmon lies under 5 eV.", "The absorption of a small sphere of it in water has no strong, clear peak between 0.5 and 5 eV, but rises to 172 μm² per μm³ by 5 eV. The sphere's plasmon needs ε₁ near −3.5 and a small ε₂.", "From 7.69 eV to 7.93 eV, ε₁ is negative for one polarisation and positive for another. But to count as hyperbolic it has to be larger in size than ε₂ in both, and no such range is 0.05 eV wide. Within that stretch it comes nearest at 7.80 eV, where ε is 0.05 + 2.6i across c and −0.19 + 2.5i along c."]}, "run_times": {"this_property": ["r²SCAN single point with independent-particle optics (16 atoms, 324 k-points, 196 bands, k·p interpolation between the k-points): 6.0 min on 4 vCPUs (Intel Xeon)."]}}